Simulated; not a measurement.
{"formula": "In2S3", "space_group": "I4_1md", "property": "refractive index and optical absorption", "method": {"name": "r²SCAN+rVV10 by independent particles, moved to HSE06's gap, without excitons, local fields, phonons or spin–orbit coupling", "program": "dft", "known_error": "In our tests on 54 crystals with direct gaps over 1.2 eV, it missed the refractive index measured below the gap by 3% on average, while Abbe numbers were about a quarter too high, and absorption near the edge was often only half the measured."}, "notes": ["The onsets share the error of HSE06's gap. In our tests on 150 semiconductors to which it gave 1 to 4 eV, HSE06 missed the measured gap by 0.3 eV on average, and was up to about 1 eV too narrow in ionic ones.", "The remaining notes are on the crystal's structure and ground state.", "The gap in r²SCAN+rVV10 is typically 20 to 30% too narrow, by our tests."], "values": {"refractive_index_at_long_wavelengths": 2.17, "electronic_permittivity": 4.71, "refractive_index_at_589_nm": 2.28, "refractive_index_at_589_nm_by_polarisation": {"across c": 2.27, "along c": 2.31}, "birefringence_at_long_wavelengths": 0.042, "birefringence_at_589_nm": 0.038, "abbe_number": 13, "onset_of_direct_absorption_at_1_per_μm_eV": 2.91, "onset_above_band_gap_eV": 0.03, "onset_of_direct_absorption_at_10_per_μm_eV": 4.0, "direct_absorption_at_589_nm_per_μm": 0, "efficiency_of_an_ideal_solar_cell_0.5_μm_thick_by_direct_absorption_percent": 5.4}, "measured": ["Measured on In2S3 (β, I41/amd): electronic permittivity 6.5 (300 K, n-type).", "Measured on In2S3 (I41/amd): electronic permittivity 6.5.", "Measured on In2S3 (γ, P-3m1): refractive index 3.06 (300 K, As-doped).", "Measured on In2S3 (γ, P-3m1): refractive index 2.84 (300 K, Sb-doped)."], "structure": {"cell": {"a": 7.224, "c": 11.431}, "sites": [["In", "8b", 0, 0.2365, 0], ["S", "4a", 0, 0, 0.621], ["S", "8b", 0, 0.2473, 0.216]], "relaxed_in": "r²SCAN+rVV10", "starting_structure": "a calculated one from the Alexandria database"}, "ground_state": {"method": "r²SCAN+rVV10", "program": "dft", "energy_above_hull_meV_per_atom": 108, "magnetic_order": "none"}, "notes_on_the_results": {"notes": ["Every transition is moved up by 0.63 eV, which makes the least direct gap 2.88 eV, as in HSE06. That is also its band gap.", "The transition across r²SCAN+rVV10's least direct gap, at Γ, is allowed: its Kane energy 2|p|²/m is 3.35 eV, as a mean over polarisations (5.0 across c and 0.00 along c). That is summed over the 2 transitions within about 0.03 eV of the lowest.", "Some polarisation reaches 1 per μm at 2.90 eV, and at 3.42 eV all of them do, a spread of 0.52 eV. By axis, it is first reached at 2.90 eV across c and 3.42 eV along c.", "Up to 10 eV, the mean ε₂, smoothed by 0.1 eV, has peaks of 2.7 at 4.5 eV, 8.1 at 5.7 eV and 8.4 at 6.7 eV.", "Sunlight (AM1.5G) offers 2.5 mA/cm² above the band gap of 2.88 eV, of which a film 500 nm thick on a mirror, with no reflection at its front, absorbs 2.3. With only the radiative loss of a perfect absorber with that gap, a film's efficiency would be 5.4%.", "The remaining notes are on the crystal's structure and ground state.", "The crystal lies 108 meV per atom above another structure of this formula, a measured one (COD 4000813) in space group I4_1/amd."]}, "run_times": {"this_property": ["HSE06 single point with band energies (10 atoms, 32 k-points, bands at 2 k-points): 18 s on 16 vCPUs (AMD EPYC).", "r²SCAN+rVV10 single point with independent-particle optics (10 atoms, 75 k-points, 97 bands, k·p interpolation between the k-points): 41 s on 4 vCPUs (AMD EPYC).", "r²SCAN+rVV10 single point with independent-particle optics (10 atoms, 75 k-points, 1 k-point for the optics, 20 empty bands): 30 s on 4 vCPUs (AMD EPYC).", "Together these used 9.5 vCPU-minutes."]}}